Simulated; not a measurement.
{"formula": "Al2CO", "space_group": "P-4m2", "property": "band gap", "method": {"name": "HSE06, without phonons or spin–orbit coupling, but for the values that name the coupling", "program": "dft", "known_error": "In our tests on 150 semiconductors to which it gave 1 to 4 eV, HSE06 missed the measured gap by 0.3 eV on average, and was up to about 1 eV too narrow in ionic ones."}, "structure": {"cell": {"a": 3.274, "c": 4.141}, "sites": [["Al", "2g", 0, 0.5, 0.2393], ["C", "1a", 0, 0, 0], ["O", "1c", 0.5, 0.5, 0.5]], "relaxed_in": "r²SCAN", "starting_structure": "a calculated one from the Open Quantum Materials Database"}, "values": {"band_gap_eV": 1.94, "gap_type": "indirect", "valence_top_at": "R", "conduction_bottom_at": "Γ", "least_direct_gap_eV": 2.33, "least_direct_gap_at": "Γ", "band_gap_with_spin_orbit_eV": 1.94}, "ground_state": {"method": "r²SCAN", "program": "dft", "energy_above_hull_meV_per_atom": 100, "band_gap_eV": 1.42, "magnetic_order": "none"}, "notes_on_the_results": {"notes": ["Spin–orbit coupling doesn't change the gap in r²SCAN on this structure, and so is taken not to change HSE06's.", "The remaining notes are on the crystal's structure and ground state.", "Another structure of this formula, one from the Materials Project in space group Pna2_1, lies 19 meV per atom below the crystal."]}, "run_times": {"this_property": ["HSE06 single point (4 atoms, 384 k-points): 6 s on 16 vCPUs (AMD EPYC).", "r²SCAN+SOC single point with band energies (4 atoms, 192 k-points, with a search for the band edges over many further k-points): 10 s on 4 vCPUs (AMD EPYC).", "Together these used 2.3 vCPU-minutes.", "Of these, the runs added for a study of the band edges with spin–orbit coupling (methods run: r²SCAN+SOC) used 40 vCPU-seconds.", "A calculation may also rest on runs that weren't added for it."]}}